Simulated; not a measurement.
{"formula": "TiCo6Ge6", "space_group": "P6/mmm", "property": "relaxed structure and formation energy", "method": {"name": "r²SCAN", "program": "dft", "known_error": "On alloys and other crystals with few anions or none in our tests, it missed measured formation enthalpies by 0.05 eV per atom and volumes by 1.5% on average. Its competing phases and elements may have used one too. Put on one zero, their energies agreed within 0.13 meV per atom in nine of ten, but about one magnetic run in fifty ended in another state."}, "notes": ["A learned potential took the relaxation's first steps, and DFT finished it. No distortion of lower symmetry was looked for, except any that an order of spins or orbitals brings, so the crystal may be unstable against one.", "The hull is built from a list of measured and predicted phases of these elements, in the same method. Most of those were relaxed by a learned potential and then loosely by DFT, which in a few left the potential's cell as it was.", "In our tests the cohesive energies of 22 transition metals missed by 0.4 eV per atom on average, and a compound carries its elements' errors in proportion.", "The states at the Fermi level are averaged over about 0.1 eV.", "A label such as Ge1 counts that element's sites, in the structure's order.", "The formation energy is relative to ω-Ti (lower in r²SCAN than its usual form), ferromagnetic fcc Co (lower in r²SCAN than its usual form) and diamond Ge.", "Our list of phases has no other structure of this formula, so none was compared.", "r²SCAN puts the magnetic metals Cr, Fe and Co too low in energy beside many of their compounds, so one that has been made can seem unstable, most of all where that element is among its competing phases. In our tests, the formation energies of CoSb, Co₂P, Zr₂Co, HfCo₂, FeGe, FeSi and Cr₃Si lay about 0.1 to 0.2 eV per atom above measured ones, but those of Pt's alloys with Cr or Fe (CrPt₃, FePt, FePt₃ and Fe₃Pt) lay about as far below.", "r²SCAN can give a metal moments that are too large, or that the real one lacks, and can choose the wrong order."], "caution": "Some of these results are doubtful; see the notes after them.", "structure": {"cell": {"a": 4.973, "c": 7.639}, "sites": [["Ti", "1a", 0, 0, 0], ["Co", "6i", 0.5, 0, 0.2489], ["Ge", "2c", "1/3", "2/3", 0], ["Ge", "2d", "1/3", "2/3", 0.5], ["Ge", "2e", 0, 0, 0.335]], "relaxed_in": "r²SCAN", "before_relaxation": {"source": "a calculated one from the Materials Project", "space_group": "P6/mmm", "cell": {"a": 5.016, "c": 7.742}, "sites": [["Ti", "1a", 0, 0, 0], ["Co", "6i", 0.5, 0, 0.2487], ["Ge", "2c", "1/3", "2/3", 0], ["Ge", "2d", "1/3", "2/3", 0.5], ["Ge", "2e", 0, 0, 0.3337]]}}, "values": {"formation_energy_eV_per_atom": -0.143, "energy_above_hull_meV_per_atom": 76, "cohesive_energy_eV_per_atom": 4.48, "band_gap_eV": 0.0, "states_at_fermi_level_per_eV_per_atom": 0.4, "unenhanced_sommerfeld_coefficient_mJ_per_K2_per_mol_of_atoms": 0.94, "density_g_per_cm3": 8.5, "volume_Å3_per_atom": 12.58, "magnetic_order": "antiferromagnetic", "kind_of_order_is_decided_in_this_method": false, "net_moment_μB_per_formula_unit": 0.0, "dimensions_of_bonding": 3, "is_polar": false, "nearest_neighbours_Å": {"Co–Ge": 2.38, "Ge–Ge": 2.52, "Ti–Ge": 2.56}, "neighbours": {"Ti": "8 Ge (2 at 2.56 and 6 at 2.87 Å, the nearest two 180° apart) and 12 Co at 3.13 Å", "Co": "6 Ge (2 at 2.38, 2 at 2.40 and 2 at 2.57 Å), 4 Co at 2.49 Å and 2 Ti at 3.13 Å [distorted icosahedron]", "Ge1": "6 Co at 2.38 Å, 3 Ge at 2.87 Å and 3 Ti at 2.87 Å", "Ge2": "6 Co at 2.40 Å and 3 Ge at 2.87 Å", "Ge3": "1 Ge at 2.52 Å, 1 Ti at 2.56 Å and 6 Co at 2.57 Å"}, "lowest_mixture_of_other_formulas": [{"formula": "CoGe", "space_group": "Pnma", "share_of_atoms": 0.615, "formation_energy_eV_per_atom": -0.104, "structure_is_by_analogy": true}, {"formula": "Co2TiGe", "space_group": "Fm-3m", "share_of_atoms": 0.308, "formation_energy_eV_per_atom": -0.504, "structure_is_from": "the Materials Project"}, {"formula": "Ge", "share_of_atoms": 0.077}], "energy_above_that_mixture_meV_per_atom": 76}, "notes_on_the_results": {"notes": ["The relaxed crystal is itself among the listed phases, one from the Materials Project, and the Materials Project or the COD lists a sample in its space group.", "The magnetic order is undecided, since the lowest states are too close to rank with confidence."]}, "run_times": {"relaxation_and_ground_state": ["r²SCAN single point, 8 runs: from 10 s (13 atoms, 320 k-points, light settings) to 96 s (26 atoms, 160 k-points, spin-polarised, light settings) on 4 vCPUs, summing to 4.9 min.", "r²SCAN single point, 2 runs (spin-polarised, light settings): 4 s (26 atoms, 256 k-points) and 5 s (52 atoms, 96 k-points) on one H100 GPU.", "r²SCAN single point, 2 runs (spin-polarised): 19 s (26 atoms, 400 k-points) and 20 s (13 atoms, 800 k-points) on 16 vCPUs.", "r²SCAN relaxation, 2 runs (13 atoms, 320 k-points, spin-polarised, 5 steps): 28 to 30 s each on 4 vCPUs.", "r²SCAN single point with band energies (26 atoms, 400 k-points, bands at 87 k-points, spin-polarised): 39 s on 16 vCPUs (AMD EPYC).", "Together these used 44 vCPU-minutes and 10 s of an H100."]}}